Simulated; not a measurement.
{"formula": "NaAlSiS4", "space_group": "Cmcm", "property": "electric field gradients and quadrupole couplings", "method": {"name": "r²SCAN", "program": "dft", "known_error": "In our tests on 74 crystals, 83 quadrupole couplings of various elements lay typically 10% from the measured ones, and within 25% four times in five, though small ones can be far off."}, "notes": ["The gradients are for atoms at rest. Vzz is the tensor's principal value of largest size. A coupling is the size of eQVzz/h, for the isotope's tabulated quadrupole moment Q (Stone, IAEA, INDC(NDS)-0833, 2021). A site's number counts its element's sites in the structure's order.", "The remaining notes are on the crystal's structure and ground state.", "The gap in r²SCAN is typically 20 to 30% too narrow, by our tests."], "caution": "Some of these results are doubtful; see the notes after them.", "structure": {"cell": {"a": 7.752, "b": 11.313, "c": 7.083}, "sites": [["Na", "4a", 0, 0, 0], ["Al", "4c", 0, 0.3714, 0.25], ["Si", "4c", 0, 0.6322, 0.25], ["S", "8f", 0, 0.2538, 0.5099], ["S", "8g", 0.2104, 0.51, 0.25]], "relaxed_in": "r²SCAN", "starting_structure": "a calculated one from the Alexandria database"}, "values": {"sites": {"Na": {"Vzz_1e21_V_per_m2": 0.71, "asymmetry": 0.93, "isotope": "23Na", "quadrupole_coupling_size_MHz": 1.78, "highest_NQR_line_MHz": 1.01}, "Al": {"Vzz_1e21_V_per_m2": 0.67, "asymmetry": 0.03, "Vzz_axis": "along a", "isotope": "27Al", "quadrupole_coupling_size_MHz": 2.38, "highest_NQR_line_MHz": 0.715}, "Si": {"Vzz_1e21_V_per_m2": 0.42, "asymmetry": 0.49}, "S1": {"Vzz_1e21_V_per_m2": 12.1, "asymmetry": 0.99, "isotope": "33S", "quadrupole_coupling_size_MHz": 20.2, "highest_NQR_line_MHz": 11.7}, "S2": {"Vzz_1e21_V_per_m2": -11.5, "asymmetry": 0.87, "isotope": "33S", "quadrupole_coupling_size_MHz": 19.3, "highest_NQR_line_MHz": 10.8}}}, "ground_state": {"method": "r²SCAN", "program": "dft", "energy_above_hull_meV_per_atom": 44, "magnetic_order": "none"}, "notes_on_the_results": {"notes": ["By Löwdin's projections, Al's p orbital along the axis of Vzz holds 0.51 electrons, and the two across it 0.52 each on average. These counts move charge from anions to cations, so they compare only between sites with like neighbours, and to about 0.03 electron. In our tests an imbalance of under 0.2 electron followed the gradient poorly.", "Where the asymmetry is near 1, Vzz's sign and axis say little.", "The remaining notes are on the crystal's structure and ground state.", "The crystal lies 44 meV per atom above another structure of this formula, one from our own calculations in space group P4/nbm."]}, "run_times": {"this_property": ["r²SCAN single point with electric field gradients (14 atoms, 128 k-points): 18 s on 4 vCPUs (Intel Xeon).", "r²SCAN single point (14 atoms, 128 k-points): 25 s on 4 vCPUs (Intel Xeon).", "Together these used 2.9 vCPU-minutes."]}}